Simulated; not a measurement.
{"material": "amorphous Cu₅₀Zr₂₉Au₁₁Si₁₀", "family": "amorphous metals", "design": {"base": "Cu", "second": "Zr", "second_percent": 29, "third": "Au", "third_percent": 11, "fourth": "Si", "fourth_percent": 10}, "nominal_atomic_percent": {"Au": 11.0, "Cu": 50.0, "Si": 10.0, "Zr": 29.0}, "method": "One cell of this glass, which learned potentials quenched from the melt and DFT then relaxed. One cell's values scatter about the glass's. So fast a quench leaves more disorder than a real glass has, and the composition may really crystallise or unmix. VASP then calculated the cells in r²SCAN at one k-point, without spin. A cell counts as relaxed if no force is over 0.15 eV/Å. For the moduli, our DFT code relaxed the atoms of this cell further, to a tolerance of 0.01 eV/Å, in r²SCAN at one k-point, at VASP's volume and with spin treated as in VASP. No atom moved by more than 0.04 Å. Our DFT code then relaxed the atoms again under each of six strains, at ±1%. A cell gives no moduli if an atom then moves by over 0.15 Å. One k-point is coarse for a metal, so a finer mesh could move the moduli either way. The moduli are Voigt's averages, an upper bound. Neighbours are counted within the mean of their solid-angle shells, and their means are over the atoms. The mean bond length averages each kind of bond's median. The formation energy is from the elements' crystals and molecules, whose runs had their own cutoff and k-meshes, with no correction.", "check_against_measurements": {"summary": "Against measurements on amorphous metals, this method's mean error, and its root-mean-square error in a change, were: density 3% high and 9% (31 cases); Young's modulus 9% low and 17% (58 cases, and 2 with no value). Over amorphous materials of all sorts, they were 1% high and 2% for 50 bond lengths, and 1% high and 13% for 53 coordination numbers. No formation energy or thermal conductivity was compared. Magnetisations were compared almost only for alloys rich in Fe, Co and Ni. The spins start parallel, so a dilute alloy can keep a moment here and really be no ferromagnet, as Co₄₅Y₅₅ did, with 0.12 T. Moduli for which DFT relaxed the atoms under strain, as here, weren't compared with measurements. In those that were, a learned potential proposed how the atoms shift, which relaxes them less fully, and so gives stiffer values. So this record's method is probably further below measured moduli, on average, than that comparison shows.", "properties": {"density": {"bar": "missed, with an error in a change of 9%, against a bar of 5.5% and 80% for predicting no change", "least_change_taken_as_resolved": "10%"}, "Young's modulus": {"bar": "unchecked", "least_change_taken_as_resolved": "22%"}}}, "atoms_in_the_cell": {"Au": 11, "Cu": 49, "Si": 10, "Zr": 28}, "density_g_per_cm3": 8.757, "youngs_modulus_gpa": 81.446, "mean_coordination": 11.531, "mean_bond_length_angstrom": 2.773, "formation_energy_ev_per_atom": -0.244, "bulk_modulus_gpa": 135.27, "shear_modulus_gpa": 29.095, "failures": [], "structure_from_the_learned_potential": {"cubic_cell_side_angstrom": 11.546, "positions_angstrom": {"Au": [[8.625, 3.616, 0.814], [3.233, 10.106, 9.99], [5.881, 7.59, 9.998], [3.83, 5.517, 9.413], [8.355, 6.456, 9.313], [4.67, 3.925, 7.054], [5.327, 2.18, 3.268], [7.351, 4.048, 8.162], [8.18, 5.921, 6.093], [0.002, 5.959, 0.354], [8.014, 8.382, 2.941]], "Cu": [[6.432, 6.191, 4.121], [2.349, 5.58, 3.92], [10.311, 8.19, 9.686], [0.831, 4.059, 10.351], [6.378, 0.413, 4.89], [6.572, 4.215, 2.426], [10.021, 9.151, 7.289], [3.435, 7.892, 8.532], [4.092, 11.243, 3.591], [0.034, 5.78, 3.119], [1.942, 6.63, 1.806], [5.726, 9.951, 11.003], [1.261, 0.818, 6.988], [0.582, 7.631, 6.692], [10.359, 0.2, 6.824], [0.058, 5.469, 5.508], [10.997, 0.545, 2.088], [0.305, 4.569, 8.016], [8.079, 9.019, 8.882], [3.47, 0.315, 7.921], [7.038, 6.49, 1.587], [4.4, 4.478, 4.516], [2.639, 4.988, 0.145], [3.875, 10.311, 1.133], [8.822, 1.664, 8.425], [0.947, 3.139, 6.256], [1.893, 10.612, 2.968], [1.553, 3.437, 4.011], [3.929, 1.194, 1.416], [11.109, 9.833, 3.145], [10.304, 6.411, 7.65], [9.021, 10.621, 2.088], [2.191, 10.733, 5.371], [8.06, 10.955, 7.428], [3.122, 3.554, 2.25], [1.472, 0.446, 9.429], [2.314, 2.39, 11.47], [3.541, 8.668, 6.24], [4.522, 3.456, 0.265], [9.077, 6.182, 0.325], [3.63, 8.537, 2.708], [11.244, 2.109, 8.308], [1.896, 1.46, 2.64], [7.22, 2.326, 10.183], [6.481, 2.109, 0.929], [1.211, 8.859, 1.389], [0.834, 9.192, 10.48], [10.433, 7.748, 1.945], [5.713, 8.462, 1.388]], "Si": [[4.457, 11.001, 5.966], [11.401, 9.954, 5.515], [7.361, 11.326, 9.772], [8.363, 1.309, 5.955], [10.796, 3.604, 4.051], [5.102, 3.344, 9.479], [11.528, 1.84, 10.661], [4.174, 6.922, 4.777], [10.676, 9.873, 0.51], [7.696, 8.563, 6.521]], "Zr": [[9.738, 3.601, 6.509], [3.406, 1.921, 5.352], [5.698, 6.678, 7.2], [5.552, 9.792, 8.081], [8.179, 8.818, 0.022], [4.734, 0.842, 10.481], [1.046, 6.65, 9.425], [6.044, 1.372, 7.658], [0.111, 1.032, 4.538], [1.436, 9.757, 7.85], [8.655, 1.93, 3.25], [2.433, 2.83, 8.617], [9.97, 7.644, 4.904], [10.325, 10.966, 9.467], [9.76, 4.028, 9.851], [2.522, 5.727, 6.635], [6.799, 3.501, 5.247], [8.925, 5.297, 3.09], [9.06, 0.907, 0.198], [4.494, 5.91, 2.155], [3.493, 7.8, 11.419], [1.442, 11.441, 0.448], [8.765, 10.494, 4.779], [5.793, 9.041, 4.476], [1.535, 8.093, 4.176], [6.551, 5.044, 11.02], [0.092, 3.283, 1.473], [6.376, 11.177, 2.039]]}}, "structure_relaxed_by_dft": {"cubic_cell_side_angstrom": 11.545, "positions_angstrom": {"Au": [[8.615, 3.628, 0.835], [3.25, 10.103, 9.941], [5.9, 7.594, 9.965], [3.854, 5.501, 9.381], [8.415, 6.491, 9.347], [4.671, 3.912, 7.045], [5.266, 2.201, 3.262], [7.365, 4.05, 8.157], [8.184, 5.944, 6.078], [11.514, 5.881, 0.403], [8.059, 8.351, 2.939]], "Cu": [[6.425, 6.242, 4.116], [2.382, 5.53, 3.943], [10.318, 8.273, 9.682], [0.818, 4.013, 10.381], [6.392, 0.44, 4.829], [6.538, 4.219, 2.46], [10.022, 9.182, 7.29], [3.404, 7.871, 8.526], [4.052, 11.306, 3.575], [0.056, 5.707, 3.159], [1.929, 6.585, 1.813], [5.76, 9.989, 10.986], [1.27, 0.885, 6.992], [0.598, 7.617, 6.684], [10.398, 0.155, 6.877], [0.104, 5.454, 5.532], [11.005, 0.491, 2.063], [0.304, 4.569, 8.045], [8.067, 9.059, 8.895], [3.45, 0.268, 7.865], [7.008, 6.512, 1.581], [4.473, 4.53, 4.51], [2.623, 5.008, 0.117], [3.881, 10.295, 1.133], [8.81, 1.658, 8.383], [0.93, 3.164, 6.254], [1.892, 10.559, 2.976], [1.463, 3.441, 3.988], [3.934, 1.193, 1.362], [11.112, 9.782, 3.103], [10.327, 6.419, 7.667], [9.031, 10.577, 2.042], [2.173, 10.767, 5.379], [8.038, 10.968, 7.406], [3.055, 3.543, 2.228], [1.501, 0.48, 9.443], [2.324, 2.393, 11.471], [3.52, 8.731, 6.25], [4.525, 3.499, 0.296], [9.062, 6.208, 0.348], [3.618, 8.52, 2.686], [11.23, 2.116, 8.342], [1.945, 1.409, 2.727], [7.233, 2.324, 10.184], [6.466, 2.123, 0.952], [1.267, 8.816, 1.369], [0.891, 9.194, 10.48], [10.504, 7.686, 1.995], [5.702, 8.475, 1.371]], "Si": [[4.475, 11.03, 5.912], [11.431, 9.928, 5.463], [7.358, 11.353, 9.731], [8.426, 1.305, 5.922], [10.696, 3.595, 4.072], [5.139, 3.331, 9.5], [11.524, 1.801, 10.703], [4.151, 6.977, 4.767], [10.722, 9.735, 0.496], [7.709, 8.602, 6.517]], "Zr": [[9.716, 3.668, 6.556], [3.379, 1.963, 5.365], [5.671, 6.688, 7.146], [5.537, 9.769, 8.037], [8.164, 8.779, 0.036], [4.7, 0.838, 10.423], [1.023, 6.655, 9.505], [6.028, 1.398, 7.618], [0.042, 1.046, 4.544], [1.35, 9.774, 7.862], [8.584, 1.911, 3.205], [2.458, 2.861, 8.646], [9.99, 7.644, 4.927], [10.323, 10.998, 9.543], [9.749, 4.017, 9.904], [2.565, 5.778, 6.658], [6.825, 3.484, 5.24], [8.903, 5.326, 3.088], [8.992, 0.895, 0.23], [4.464, 5.89, 2.139], [3.513, 7.794, 11.404], [1.489, 11.421, 0.464], [8.801, 10.48, 4.758], [5.856, 9.074, 4.471], [1.536, 8.061, 4.164], [6.565, 5.065, 11.019], [0.036, 3.187, 1.508], [6.363, 11.164, 2.001]]}}, "run_times": ["tight r²SCAN relaxation in our DFT code, 6 runs (98 to 102 atoms): 39 to 103 s each on 16 vCPUs (AMD EPYC, Intel Xeon).", "r²SCAN relaxations in our DFT code at a strain of each sign, 28 runs (98 to 102 atoms): 64 to 137 s each on 16 vCPUs (AMD EPYC, Intel Xeon)."]}